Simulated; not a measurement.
{"formula": "MnAgZn6", "space_group": "P4/mmm", "property": "orbital make-up of the electronic states", "method": {"name": "r²SCAN, with Löwdin's projections of the states", "program": "our DFT code", "known_error": "In our tests on 61 crystals, our DFT code and VASP agreed within 0.05 eV on a centre and 1 point on a share nine times in ten, but another choice of orbitals often changes a share by 10 to 60% of itself, and typically moves a centre by 0.1 eV, or by 0.3 for an early metal's d and 0.7 for a metal's p."}, "notes": ["Our DFT code projects the states on free atoms' orbitals, made orthogonal by Löwdin's method, and our own script averages over energy, so counts and shares are approximate.", "A shell's centre is the mean energy of the middle 80% of its filled states, over all its element's atoms, and its marks are the means around their 10% and 90% points. Its count includes its share of the bonds, so a formally empty shell has one too.", "In our tests against measurement (in arXiv:1505.05245 and arXiv:2007.11150), r²SCAN put the d states of Zn and Cd 1.6 to 3.2 eV too high.", "Energies are from the Fermi level, and states are counted down to −12 eV, or −17 for Zn 3d. A shell may have gaps between its marks, so its centre is a mean and needn't be a level. Weight in a distant band can pull a mark far out, and the centre too.", "Densities of states are of both spins, and are converged to about 5%, except beside narrow peaks and in dips. Those at the Fermi level are averaged over about 0.1 eV, so beside a steep edge they take in its tail.", "The remaining notes are on the crystal's structure and ground state.", "r²SCAN can give a metal moments that are too large, or that the real one lacks, and can choose the wrong order."], "caution": "Some of these results are doubtful; see the notes after them.", "structure": {"cell": {"a": 3.972, "c": 7.282}, "sites": [["Mn", "1a", 0, 0, 0], ["Ag", "1b", 0, 0, 0.5], ["Zn", "1c", 0.5, 0.5, 0], ["Zn", "1d", 0.5, 0.5, 0.5], ["Zn", "4i", 0, 0.5, 0.2432]], "relaxed_in": "r²SCAN", "starting_structure": "a calculated one from the Alexandria database"}, "values": {"filled_shells": {"Mn 3d": {"electrons_per_atom": 5.9, "centre_eV": -2.92, "lower_mark_eV": -4.5, "upper_mark_eV": -0.9}, "Ag 4d": {"electrons_per_atom": 9.8, "centre_eV": -5.81, "lower_mark_eV": -7.5, "upper_mark_eV": -4.8}, "Zn 3d": {"electrons_per_atom": 10.0, "centre_eV": -7.93, "lower_mark_eV": -8.5, "upper_mark_eV": -7.3}}, "states_at_the_fermi_level_per_eV_per_atom": 0.28, "mean_states_per_eV_per_atom_in_ranges_from_the_fermi_level": {"−1.5 to 0 eV": 0.31, "−0.3 to 0 eV": 0.27, "0 to 0.3 eV": 0.31, "0 to 1.5 eV": 0.34}, "shares_at_the_fermi_level_percent": {"Mn 3d": 30, "Ag 4d": 2, "Zn 3d": 2, "the rest": 66}, "states_at_the_fermi_level_per_eV_per_atom_of_its_element": {"Mn 3d": 0.68, "Ag 4d": 0.037, "Zn 3d": 0.006}}, "ground_state": {"method": "r²SCAN", "program": "our DFT code", "energy_above_hull_meV_per_atom": 28, "magnetic_order": "ferromagnetic"}, "notes_on_the_results": {"notes": ["Within 1.5 eV of the Fermi level the density of states, per eV and atom and averaged over about 0.1 eV, is highest (0.39) at +0.45 eV. Within 1.5 eV of the Fermi level it is lowest (0.26) at −0.20 eV.", "The rest of the states lies in shells that aren't named, such as most elements' outer s, or in no orbital, as between the atoms. At the Fermi level it is so large that the named shells are a poor description. Most metals' empty p shells aren't projected on, so their neighbours' counts and shares take in part of that weight."]}, "run_times": {"this_property": ["Our DFT code, r²SCAN single point with density of states (8 atoms, 405 k-points, 2,601-point k-mesh for the density of states, spin-polarised): 29 s on 16 vCPUs (AMD EPYC)."]}}